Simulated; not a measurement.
{"material": "amorphous Ni₆₀Hf₃₁Ta₉", "family": "amorphous metals", "design": {"base": "Ni", "second": "Hf", "second_percent": 31, "third": "Ta", "third_percent": 9, "fourth": null, "fourth_percent": 0}, "nominal_atomic_percent": {"Hf": 31.0, "Ni": 60.0, "Ta": 9.0}, "method": "One cell of this glass, which learned potentials quenched from the melt and DFT then relaxed. One cell's values scatter about the glass's. So fast a quench leaves more disorder than a real glass has, and the composition may really crystallise or unmix. VASP then calculated the cells in r²SCAN at one k-point, without spin. A learned potential proposes how the ions follow a strain, and directions in which it slides are pinned. That can leave one cell's modulus a fifth too high. The moduli are Voigt's averages, an upper bound. Neighbours are counted within the mean of their solid-angle shells, and their means are over the atoms. The mean bond length averages each kind of bond's median. The formation energy is from the elements' crystals and molecules, with no correction.", "check_against_measurements": {"summary": "Against measurements on amorphous metals, this method's mean error, and its root-mean-square error in a change, were: density 3% high and 9% (31 cases); Young's modulus 9% low and 17% (58 cases, and 2 with no value). Over amorphous materials of all sorts, they were 1% high and 2% for 50 bond lengths, and 1% high and 13% for 53 coordination numbers. No formation energy or thermal conductivity was compared. Magnetisations were compared almost only for alloys rich in Fe, Co and Ni. The spins start parallel, so a dilute alloy can keep a moment here and really be no ferromagnet, as Co₄₅Y₅₅ did, with 0.12 T.", "properties": {"density": {"bar": "missed, with an error in a change of 9%, against a bar of 5.5% and 80% for predicting no change", "least_change_taken_as_resolved": "10%"}, "Young's modulus": {"bar": "missed, with an error in a change of 17% (20% among films), against a bar of 11% and 81% for predicting no change", "least_change_taken_as_resolved": "22%"}}}, "caution": "Some of these results are doubtful; see the notes after them.", "atoms_in_the_cell": {"Hf": 31, "Ni": 60, "Ta": 10}, "density_g_per_cm3": 12.318, "mean_coordination": 12.02, "mean_bond_length_angstrom": 2.737, "formation_energy_ev_per_atom": -0.324, "failures": ["It gave no elastic constants. The learned potential, which proposes the ions' moves, kept sliding into other minima."], "structure_from_the_learned_potential": {"cubic_cell_side_angstrom": 11.359, "positions_angstrom": {"Hf": [[1.867, 8.385, 9.021], [1.07, 2.876, 6.413], [4.472, 7.473, 1.091], [3.062, 3.139, 1.112], [5.242, 8.457, 5.666], [4.544, 3.961, 3.947], [5.584, 6.618, 8.258], [1.166, 0.683, 0.074], [9.574, 4.246, 6.396], [7.908, 9.028, 7.573], [0.395, 5.206, 2.452], [7.608, 0.341, 2.811], [9.8, 9.662, 3.511], [1.862, 6.073, 11.077], [1.684, 1.236, 3.418], [9.729, 11.05, 0.614], [6.088, 1.494, 5.246], [6.768, 8.545, 10.638], [3.701, 1.021, 7.964], [3.041, 9.488, 3.034], [10.065, 0.852, 5.334], [8.876, 6.26, 8.706], [2.718, 6.561, 4.347], [2.531, 3.617, 9.209], [6.416, 0.109, 9.321], [4.68, 3.792, 7.071], [10.836, 7.862, 1.06], [10.816, 10.606, 8.442], [5.558, 3.244, 9.986], [9.144, 3.014, 1.823], [8.628, 2.781, 9.114]], "Ni": [[3.331, 2.172, 5.459], [1.898, 7.405, 1.984], [0.183, 9.67, 10.737], [6.835, 3.99, 5.662], [9.987, 9.683, 6.059], [8.475, 8.924, 1.278], [9.066, 5.458, 1.629], [7.648, 1.885, 0.018], [4.18, 5.206, 10.849], [9.669, 4.986, 3.91], [5.125, 5.878, 5.707], [3.156, 0.133, 1.409], [0.42, 7.948, 3.825], [10.986, 3.023, 4.139], [5.259, 10.128, 1.614], [2.25, 9.103, 0.332], [11.127, 3.798, 8.775], [5.752, 10.827, 6.78], [8.348, 0.132, 7.35], [3.547, 1.343, 10.499], [0.673, 10.192, 1.962], [0.929, 3.399, 10.996], [10.686, 8.119, 7.8], [10.413, 0.842, 2.822], [8.858, 0.285, 9.738], [3.333, 5.39, 2.051], [7.995, 4.359, 11.014], [0.423, 2.68, 1.791], [8.735, 6.857, 11.152], [7.732, 10.587, 5.13], [7.089, 6.781, 1.501], [6.441, 6.009, 10.54], [8.256, 2.274, 6.565], [4.381, 1.268, 3.255], [7.941, 8.226, 5.05], [4.085, 7.63, 10.079], [2.027, 10.867, 9.279], [7.2, 10.854, 0.312], [2.654, 4.941, 6.293], [3.065, 5.923, 8.628], [6.497, 2.688, 2.809], [7.525, 6.342, 6.463], [6.325, 2.002, 7.77], [10.402, 1.674, 7.699], [8.454, 2.741, 4.23], [5.479, 10.537, 4.109], [5.309, 9.175, 8.518], [3.329, 9.811, 7.387], [7.081, 4.453, 8.037], [10.313, 2.098, 10.908], [0.776, 10.514, 4.459], [9.189, 7.259, 3.092], [0.416, 5.252, 5.205], [3.169, 7.348, 6.78], [1.282, 0.165, 6.79], [5.179, 6.644, 3.317], [11.025, 7.192, 9.953], [1.023, 1.649, 8.97], [9.261, 8.961, 9.983], [2.0, 3.835, 3.875]], "Ta": [[5.406, 1.232, 0.891], [3.406, 11.076, 5.361], [1.206, 8.815, 6.119], [7.324, 5.687, 3.958], [10.439, 4.93, 10.943], [0.627, 5.864, 7.715], [5.964, 4.558, 1.33], [6.723, 8.674, 2.984], [10.024, 7.061, 5.581], [4.07, 10.2, 10.637]]}}, "structure_relaxed_by_dft": {"cubic_cell_side_angstrom": 11.356, "positions_angstrom": {"Hf": [[1.912, 8.403, 8.995], [1.111, 2.887, 6.285], [4.482, 7.473, 1.067], [3.076, 3.204, 0.983], [5.243, 8.462, 5.64], [4.557, 3.981, 3.888], [5.708, 6.59, 8.254], [1.085, 0.656, 0.073], [9.616, 4.192, 6.547], [7.902, 9.024, 7.582], [0.18, 5.393, 2.644], [7.582, 0.45, 2.81], [9.787, 9.664, 3.437], [1.894, 6.043, 11.068], [1.66, 1.336, 3.41], [9.578, 11.115, 0.52], [6.131, 1.49, 5.317], [6.822, 8.534, 10.593], [3.636, 1.1, 7.9], [2.942, 9.502, 2.955], [10.124, 0.779, 5.36], [8.921, 6.241, 8.774], [2.673, 6.57, 4.39], [2.551, 3.706, 9.029], [6.102, 0.024, 9.369], [4.901, 3.853, 7.014], [10.866, 7.919, 1.005], [10.776, 10.68, 8.392], [5.545, 3.266, 9.972], [9.224, 3.024, 1.884], [8.588, 2.229, 9.186]], "Ni": [[3.399, 2.254, 5.455], [1.907, 7.298, 2.026], [0.135, 9.707, 10.652], [7.006, 4.022, 5.457], [9.994, 9.629, 6.036], [8.491, 8.891, 1.237], [8.83, 5.383, 1.677], [7.643, 1.836, 0.158], [4.257, 5.281, 10.826], [9.417, 4.912, 4.08], [5.142, 5.909, 5.679], [3.089, 0.368, 1.468], [0.367, 7.973, 3.849], [11.021, 3.045, 4.134], [5.094, 10.399, 1.876], [2.1, 8.879, 0.262], [11.149, 3.885, 8.754], [5.737, 10.8, 6.777], [8.373, 0.103, 7.36], [3.482, 1.364, 10.452], [0.608, 10.244, 1.909], [0.999, 3.261, 10.832], [10.734, 8.129, 7.83], [10.447, 0.857, 2.763], [8.406, 10.875, 9.704], [3.395, 5.388, 2.043], [8.162, 4.191, 10.862], [0.49, 2.948, 1.76], [8.795, 6.766, 11.199], [7.775, 10.594, 5.12], [7.016, 6.871, 1.435], [6.597, 5.874, 10.466], [8.224, 2.277, 6.643], [4.454, 1.297, 3.315], [7.919, 8.237, 5.016], [4.092, 7.674, 10.063], [2.035, 10.882, 9.261], [6.985, 10.81, 0.436], [2.728, 4.872, 6.282], [3.198, 5.958, 8.597], [6.67, 2.867, 3.02], [7.58, 6.27, 6.464], [6.279, 1.91, 7.835], [10.529, 1.793, 7.614], [8.645, 2.519, 4.299], [5.504, 10.582, 4.217], [5.244, 9.076, 8.467], [3.343, 9.885, 7.361], [7.28, 4.302, 8.14], [10.275, 2.184, 11.04], [0.763, 10.536, 4.405], [9.271, 7.22, 3.067], [0.403, 5.263, 5.241], [3.207, 7.399, 6.792], [1.277, 0.178, 6.757], [5.038, 6.872, 3.358], [11.102, 7.069, 9.956], [1.07, 1.688, 8.922], [9.355, 8.738, 9.888], [1.98, 3.938, 3.83]], "Ta": [[5.36, 1.357, 0.928], [3.408, 11.123, 5.32], [1.198, 8.83, 6.108], [7.172, 5.895, 3.879], [10.524, 4.854, 11.078], [0.719, 5.926, 7.665], [6.037, 4.506, 1.287], [6.699, 8.805, 2.904], [9.993, 7.041, 5.574], [3.934, 10.19, 10.936]]}}, "notes_on_the_results": {"known_limit": "The mean bond length averages each kind of bond's median length, by their numbers. So it isn't a true mean, and can't show a tail of long bonds. This method's moduli of metallic glasses are probably too high for r²SCAN, because DFT's stresses are taken along the ions' moves that a learned potential proposes. "}, "run_times": ["melt and quench on the learned potential PET-MAD-S 1.6, 5 runs (96 to 102 atoms): 3,727 to 4,488 s each on 4 vCPUs (AMD EPYC, Intel Xeon).", "r²SCAN relaxation in VASP, 6 runs (96 to 102 atoms): 829 to 2,531 s each on 16 vCPUs (AMD EPYC, Intel Xeon).", "r²SCAN elastic constants in VASP, 5 runs (96 to 102 atoms): 632 to 2,314 s each on 16 vCPUs (AMD EPYC, Intel Xeon).", "r²SCAN elastic constants in VASP, with no result: 1,111 s on 16 vCPUs (AMD EPYC).", "melt and quench on the learned potential PET-MAD-S 1.6 (with VASP's single points, to correct its pressure) (98 atoms): 7,873 s on 4 vCPUs (AMD EPYC)."]}